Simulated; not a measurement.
{"formula": "C32H34N2O2S2", "space_group": "P-1", "property": "band gap", "method": {"name": "HSE06, without phonons or spin–orbit coupling, but for the values that name the coupling", "program": "dft", "known_error": ""}, "notes": ["Coordinates of k are in the reciprocal axes of the conventional cell."], "structure": {"cell": {"a": 5.059, "b": 8.19, "c": 15.51, "alpha": 83.22, "beta": 89.45, "gamma": 85.18}, "sites": [["C", "2i", 0.0478, 0.2015, 0.2791], ["C", "2i", 0.0878, 0.4877, 0.534], ["C", "2i", 0.07, 0.3533, 0.2284], ["C", "2i", 0.1114, 0.3307, 0.5946], ["C", "2i", 0.2046, 0.1538, 0.352], ["C", "2i", 0.2081, 0.6762, 0.0275], ["C", "2i", 0.2616, 0.9288, 0.9195], ["C", "2i", 0.2461, 0.4614, 0.2508], ["C", "2i", 0.2959, 0.1655, 0.7973], ["C", "2i", 0.2777, 0.5859, 0.5639], ["C", "2i", 0.3839, 0.7605, 0.9588], ["C", "2i", 0.4035, 0.498, 0.6363], ["C", "2i", 0.3861, 0.2603, 0.3742], ["C", "2i", 0.4251, 0.201, 0.7087], ["C", "2i", 0.4266, 1.0062, 0.8455], ["C", "2i", 0.4058, 0.4173, 0.3249], ["H", "2i", 0.0546, 0.6128, 0.8286], ["H", "2i", 0.0962, 0.88, 0.7378], ["H", "2i", 0.0166, 0.6568, 0], ["H", "2i", 0.063, 0.9145, 0.895], ["H", "2i", 0.0848, 0.1524, 0.7872], ["H", "2i", 0.1821, 0.0371, 0.3908], ["H", "2i", 0.1682, 0.7519, 0.0805], ["H", "2i", 0.2322, 1.0111, 0.9702], ["H", "2i", 0.2601, 0.5792, 0.2119], ["H", "2i", 0.3063, 0.2696, 0.8352], ["H", "2i", 0.2988, 0.556, 0.0554], ["H", "2i", 0.4236, 0.6826, 0.9065], ["H", "2i", 0.4072, 0.0958, 0.6724], ["H", "2i", 0.3631, 0.7852, 0.2858], ["H", "2i", 0.3784, 0.9714, 0.1301], ["H", "2i", 0.4679, 0.916, 0.7992], ["H", "2i", 0.4221, 0.2261, 0.0132], ["O", "2i", 0.0121, 0.7909, 0.4071], ["N", "2i", 0.305, 0.3447, 0.655], ["S", "2i", 0.3964, 0.7781, 0.5382]], "relaxed_in": "r²SCAN+rVV10", "starting_structure": "a measured one from the Crystallography Open Database"}, "values": {"band_gap_eV": 1.11, "gap_type": "indirect", "valence_top_at": "zone-boundary point k = (0, 0.5, 0.5)", "conduction_bottom_at": "zone-boundary point k = (0.5, 0.5, 0.5)", "least_direct_gap_eV": 1.51, "least_direct_gap_at": "zone-boundary point k = (0.5, 0, −0.5)", "band_gap_with_spin_orbit_eV": 1.11}, "ground_state": {"method": "r²SCAN+rVV10", "program": "dft", "energy_above_hull_meV_per_atom": 140, "band_gap_eV": 0.66, "magnetic_order": "none"}, "notes_on_the_results": {"notes": ["Spin–orbit coupling doesn't change the gap in r²SCAN on this structure, and so is taken not to change HSE06's.", "The remaining notes are on the crystal's structure and ground state.", "Its volume ends 6% smaller than in the measured structure from which it began. The calculation leaves out thermal and zero-point expansion."]}, "run_times": {"this_property": ["HSE06 single point with band energies (72 atoms, 18 k-points, bands at 6 k-points): 65 s on 32 vCPUs (Intel Xeon).", "r²SCAN single point, 2 runs (72 atoms): 11 s (18 k-points) and 40 s (64 k-points) on 16 vCPUs (Intel Xeon).", "r²SCAN single point with band energies, 2 runs (72 atoms, 36 k-points): 37 s (bands at 66 k-points) and 45 s (bands at 154 k-points) on 16 vCPUs (Intel Xeon).", "r²SCAN+SOC single point with band energies (72 atoms, 30 k-points, with a search for the band edges over many further k-points): 97 s on 16 vCPUs (Intel Xeon).", "Together these used 96 vCPU-minutes.", "Of these, the runs added for a study of the band edges with spin–orbit coupling (methods run: r²SCAN, r²SCAN+SOC) used 61 vCPU-minutes.", "A calculation may also rest on runs that weren't added for it."]}}